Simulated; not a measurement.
{"formula": "La5GeTe4", "space_group": "I4/m", "property": "Bader charges", "method": {"name": "r²SCAN+rVV10, with Bader's analysis of the density", "program": "our DFT code", "known_error": "In our tests on over 100 crystals, our DFT code's and VASP's mean charges of an element differed by 0.01 e in the median, and by about 0.3 e at most, in perchlorates, where our DFT code's match a calculation with all the electrons."}, "notes": ["A Bader charge is not an oxidation state: in a salt it's usually smaller, and in an alloy it also counts how the atoms share the space.", "Our own script averages the atoms' charges, and gives any maximum of the density on a bond between two like atoms of a non-metal or metalloid to those atoms.", "Electrons between the atoms, as in an electride, count as an atom's unless the density has a maximum there.", "The values leave out spin–orbit coupling."], "values": {"mean_charges_e": {"La": 1.52, "Ge": -1.96, "Te": -1.42}, "mean_basin_volumes_Å3": {"La": 24.6, "Ge": 38.9, "Te": 42.5}}, "structure": {"cell": {"a": 10.174, "c": 6.419}, "sites": [["La", "2a", 0, 0, 0], ["La", "8h", 0.2178, 0.4028, 0], ["Ge", "2b", 0, 0, 0.5], ["Te", "8h", 0.0941, 0.6963, 0]], "relaxed_in": "r²SCAN+rVV10", "starting_structure": "a calculated one from the Alexandria database"}, "ground_state": {"method": "r²SCAN+rVV10", "program": "our DFT code", "energy_above_hull_meV_per_atom": 7, "magnetic_order": "none"}, "run_times": {"this_property": ["Our DFT code, r²SCAN+rVV10 single point with Bader charges (10 atoms, 256 k-points): 14 s on 16 vCPUs (AMD EPYC)."]}}